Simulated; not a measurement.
{"formula": "Zr8Pt3Ag", "space_group": "P4/mmm", "property": "relaxed structure and formation energy", "method": {"name": "r²SCAN", "program": "our DFT code", "known_error": "On alloys and other crystals with few anions or none in our tests, it missed measured formation enthalpies by 0.05 eV per atom and volumes by 1.5% on average. Its competing phases and elements may have used any of our builds. Put on one zero, their energies agreed within 0.13 meV per atom in nine of ten, but about one magnetic run in fifty ended in another state."}, "notes": ["A learned potential took the relaxation's first steps, and DFT finished it. No distortion of lower symmetry was looked for, except any that an order of spins or orbitals brings, so the crystal may be unstable against one.", "The values with spin–orbit coupling rest on a further run, with no atom moved. All the others leave it out. In our tests on six compounds, our DFT code and VASP differed by 0.01 eV per atom on average in the coupling's effect on the formation energy.", "The hull is built from a list of measured and predicted phases of these elements, in the same method. Most of those were relaxed by a learned potential and then loosely by DFT, which in a few left the potential's cell as it was.", "In our tests the cohesive energies of 22 transition metals missed by 0.4 eV per atom on average, and a compound carries its elements' errors in proportion.", "The states at the Fermi level are averaged over about 0.1 eV.", "A label such as Zr1 counts that element's sites, in the structure's order.", "The formation energy is relative to ω-Zr (lower in r²SCAN than its usual form), fcc Pt and fcc Ag.", "Our list of phases has no other structure of this formula, so none was compared."], "structure": {"cell": {"a": 3.352, "c": 21.708}, "sites": [["Zr", "2g", 0, 0, 0.1681], ["Zr", "2g", 0, 0, 0.3204], ["Zr", "2h", 0.5, 0.5, 0.0762], ["Zr", "2h", 0.5, 0.5, 0.4138], ["Pt", "1a", 0, 0, 0], ["Pt", "2h", 0.5, 0.5, 0.2446], ["Ag", "1b", 0, 0, 0.5]], "relaxed_in": "r²SCAN", "before_relaxation": {"source": "a guess, made by putting other elements into another crystal's structure, and relaxing or resizing it with learned potentials", "space_group": "P4/mmm", "cell": {"a": 3.384, "c": 21.333}, "sites": [["Zr", "2g", 0, 0, 0.1676], ["Zr", "2g", 0, 0, 0.3213], ["Zr", "2h", 0.5, 0.5, 0.0769], ["Zr", "2h", 0.5, 0.5, 0.4138], ["Pt", "1a", 0, 0, 0], ["Pt", "2h", 0.5, 0.5, 0.2445], ["Ag", "1b", 0, 0, 0.5]]}}, "values": {"formation_energy_eV_per_atom": -0.605, "energy_above_hull_meV_per_atom": 38, "cohesive_energy_eV_per_atom": 6.06, "band_gap_eV": 0.0, "states_at_fermi_level_per_eV_per_atom": 0.48, "unenhanced_sommerfeld_coefficient_mJ_per_K2_per_mol_of_atoms": 1.12, "density_g_per_cm3": 9.69, "volume_Å3_per_atom": 20.32, "magnetic_order": "none", "formation_energy_with_spin_orbit_eV_per_atom": -0.595, "band_gap_with_spin_orbit_eV": 0.0, "states_at_fermi_level_with_spin_orbit_per_eV_per_atom": 0.49, "dimensions_of_bonding": 3, "is_polar": false, "nearest_neighbours_Å": {"Zr–Pt": 2.88, "Zr–Ag": 3.02}, "neighbours": {"Zr1, Zr2 and Zr3": "4 Pt at 2.88 to 2.89 Å and 9 Zr at 3.10 to 3.35 Å", "Zr4": "4 Ag at 3.02 Å, 9 Zr (4 at 3.12, 4 at 3.35 and 1 at 3.74 Å) and 1 Pt at 3.67 Å", "Pt1 and Pt2": "8 Zr at 2.88 to 2.89 Å and 4 Pt at 3.35 Å", "Ag": "8 Zr at 3.02 Å and 4 Ag at 3.35 Å [distorted cuboctahedron]"}, "lowest_mixture_of_other_formulas": [{"formula": "Zr2Pt", "space_group": "I4/mcm", "share_of_atoms": 0.75, "formation_energy_eV_per_atom": -0.825, "structure_is_by_analogy": true}, {"formula": "Zr2Ag", "space_group": "I4/mmm", "share_of_atoms": 0.25, "formation_energy_eV_per_atom": -0.097, "structure_is_from": "the Materials Project"}], "energy_above_that_mixture_meV_per_atom": 38}, "notes_on_the_results": {"notes": ["The relaxed crystal is itself among the listed phases, one built by analogy with a form of Zr₈Pd₃Ag.", "No lower state came from starting with parallel spins."]}, "run_times": {"relaxation_and_ground_state": ["The learned potential PET-MAD, first guess at the structure, which DFT may not use (12 atoms): 12 s on 4 vCPUs (AMD EPYC).", "Our DFT code, r²SCAN single point, 5 runs (12 atoms): from 8 s (128 k-points, light settings) to 23 s (484 k-points) on 4 vCPUs (AMD EPYC), summing to 81 s.", "Our DFT code, r²SCAN relaxation (12 atoms, 162 k-points, 6 steps): 12 s on 16 vCPUs (AMD EPYC).", "Our DFT code, r²SCAN single point with band energies (12 atoms, 196 k-points, bands at 102 k-points): 12 s on 16 vCPUs (AMD EPYC).", "Our DFT code, r²SCAN single point with density of states (12 atoms, 98 k-points, 784-point k-mesh for the density of states): 11 s on 16 vCPUs (AMD EPYC).", "Our DFT code, r²SCAN+SOC single point with density of states (12 atoms, 98 k-points, 784-point k-mesh for the density of states): 27 s on 16 vCPUs (AMD EPYC).", "Together these used 23 vCPU-minutes."]}}